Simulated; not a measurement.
{"formula": "GdAgGe", "space_group": "P-62m", "property": "relaxed structure and ground state", "method": {"name": "vdW-DF2", "program": "VASP 6.6.1", "in_general": "The crystal is relaxed with density functional theory in VASP, a plane-wave PAW code, using vdW-DF2, a nonlocal van der Waals functional, with spin. DFT starts from a learned potential's guess (PET-MAD or PET-OMat) where that lies near the starting structure, and from the starting structure too where the guess goes far. A few collinear magnetic orders are tried wherever a moment survives, and the relaxation keeps the starting symmetry unless such an order lowers it. All this is at 0 K, for perfectly ordered crystals, without zero-point energy, spin–orbit coupling or a Hubbard U. VASP gives the energies, forces and stresses, and our own optimiser moves the atoms and the cell, with the stress corrected for the finite cutoff."}, "values": {"volume_Å3_per_atom": 23.71, "density_g_per_cm3": 7.88, "formation_energy_eV_per_atom": -0.542, "band_gap_eV": 0.0, "magnetic_order": "ferromagnetic", "net_spin_moment_μB_per_formula_unit": 7.0, "largest_atomic_spin_moment_μB": 6.92}, "structure": {"cell": {"a": 7.542, "c": 4.333}, "sites": [["Gd", "3f", 0.4102, 0, 0], ["Ag", "3g", 0.7429, 0, 0.5], ["Ge", "1a", 0, 0, 0], ["Ge", "2d", "1/3", "2/3", 0.5]], "relaxed_in": "vdW-DF2", "starting_structure": "a measured one from the Crystallography Open Database", "before_relaxation": {"space_group": "P-62m", "cell": {"a": 7.165, "c": 4.234}, "sites": [["Gd", "3f", 0.4167, 0, 0], ["Ag", "3g", 0.7513, 0, 0.5], ["Ge", "1a", 0, 0, 0], ["Ge", "2d", "1/3", "2/3", 0.5]]}}, "measured": ["Measured at an unlisted temperature: a = 7.165 Å and c = 4.234 Å (Gibson et al., Journal of Alloys and Compounds, 1996; COD 1509361). The relaxed volume is 13.4% larger. In the measured cell, the relaxed fractional coordinates put every atom within 0.06 Å of its measured place. One Ag atom's 2 nearest Ag in the measured crystal lie at a mean of 3.09 Å, and in the relaxed one the same atoms lie at a mean of 3.36 Å. Either the calculation or the measurement may be at fault, since published coordinates are often much less sure than the cell."], "notes_on_the_results": {"notes": ["Relaxed GdAgGe: space group P-62m, 9 atoms in the primitive cell, 23.71 Å³ per atom, 7.88 g/cm³", "Neighbours: Gd has 5 Ge (1 at 3.09 and 4 at 3.15 Å) and 6 Ag (2 at 3.32 and 4 at 3.47 Å). Ag has 4 Ge (2 at 2.85 and 2 at 2.91 Å), 6 Gd (2 at 3.32 and 4 at 3.47 Å) and 2 Ag at 3.36 Å. Ge1 has 6 Ag at 2.91 Å and 3 Gd at 3.09 Å. Ge2 has 3 Ag at 2.85 Å and 6 Gd at 3.15 Å. The shortest Gd–Gd distance is 3.95 Å.", "Formation energy: −0.542 eV per atom, from hcp Gd (space group P6_3/mmc, antiferromagnetic in vdW-DF2, unlike the real metal), fcc Ag (space group Fm-3m) and Ge (space group Fd-3m).", "Magnetism: undecided, since the lowest states are too close to rank with confidence. One has opposed spins and no net moment, and the results here are for another, which is ferromagnetic, with a net moment of 7.00 μB per formula unit (μ₀M = 1.146 T). The moments within atomic spheres, whose radii are about 0.4 of each atom's shortest bond and so grow with it, are Gd 6.92, Ge2 −0.04 μB.", "No state is clearly lower than this one, of those found from eight collinear starts. On the structure relaxed from parallel spins, rougher runs with fewer k-points give the states these energies in meV per Gd, by the share of Gd–Gd pairs that are opposed: 1/3 at 3.95 Å, none at 4.33 Å and 2/3 at 5.36 Å, −0.8; parallel, 0; 2/3 at 3.95 Å, none at 4.33 Å and 2/3 at 5.36 Å, +1.2; 2/3 at 3.95 Å, none at 4.33 Å and none at 5.36 Å, +1.4. With the full k-points, and relaxed only where that promised a gain, the best other state lies 0.3 meV per Gd lower. That is within these runs' error, and here parallel spins are shown. The list leaves out further states, from +2.4 up.", "Band gap (vdW-DF2): none, so it is a metal. The density of states at the Fermi level, averaged over about 0.1 eV, is 0.32 per eV per atom. Its spin polarisation is 56%, in favour of the minority spin."]}, "run_times": {"this_calculation": ["VASP, vdW-DF2 single point, 8 runs (9 atoms, spin-polarised): from 83 s (45 k-points, light settings) to 7.5 min (324 k-points) on 16 vCPUs, summing to 36 min.", "VASP, vdW-DF2 single point, 7 runs (18 atoms, spin-polarised): from 4.7 min (100 k-points, light settings) to 21 min (162 k-points) on 32 vCPUs, summing to 93 min.", "The learned potential PET-OMat, finite-difference Hessian to precondition DFT's relaxation (9 atoms): 12 s on 4 vCPUs (AMD EPYC).", "VASP, vdW-DF2 relaxation (9 atoms, 112 k-points, spin-polarised, 4 steps): 22 min on 16 vCPUs (AMD EPYC).", "VASP, vdW-DF2 single point with band energies (9 atoms, 324 k-points, bands at 350 k-points, spin-polarised): 17 min on 16 vCPUs (AMD EPYC).", "Together these used 70 vCPU-hours."]}}